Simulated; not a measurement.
{"formula": "Au5SnSi", "space_group": "P4/mmm", "property": "optical response and colour of a metal", "method": {"name": "r²SCAN", "program": "dft", "known_error": "In our tests on 21 metals, its reflectance near 633 nm missed the measured one by 4 percentage points in the median, but by 19 to 28 in copper, TiN and AuAl₂, and in an earlier test by 38 in VN."}, "notes": ["The spectrum is that of independent particles, without local fields or spin–orbit coupling. The free electrons' damping isn't calculated, but taken as 0.1 eV. The transitions between bands are smeared by 0.1 eV, and their lifetimes, which would smooth peaks and dips, are left out.", "A reflectance is a flat surface's at normal incidence, and the colour is that of its mirror reflection in daylight. They and ε are means over polarisations. The film is free-standing and has that mean ε, and the sunlight is AM1.5G. The sphere is far smaller than the wavelength, and a value for a range is a mean over photon energy. The dip is the lowest clear local minimum from 390 to 750 nm, and its place is only rough.", "r²SCAN puts the filled d bands of Au too high, so any transitions from them begin too low, in a true metal by some tenths of an eV.", "The lowest plasmon is taken as the first energy at which ε₁ rises through zero with an ε₂ under 2, or under 5 if that zero is sharp. The strongest peak of energy loss can lie far higher. Over 8 eV ε₁ often grazes zero, so the plasmon can be many eV wide, and another zero could have counted. Its energy hasn't been tested against measurement."], "values": {"unscreened_plasma_energy_of_free_electrons_eV": 6.52, "least_unscreened_plasma_energy_over_polarisations_eV": 5.49, "polarisation_of_plasmon_and_onset": "across c", "lowest_plasmon_eV": 11.34, "interband_onset_eV": null, "reflectance_percent": {"450 nm": 61, "550 nm": 68, "633 nm": 71, "650 nm": 71}, "permittivity_at_633_nm": {"ε1": -16, "ε2": 23}, "dip_in_reflectance": {"wavelength_nm": 740, "reflectance_percent": 67}, "interband_ε2": {"0.5 eV": 85, "0.75 eV": 41, "1 eV": 31, "1.25 eV": 30, "1.5 eV": 27, "2 eV": 21, "3 eV": 11, "5 eV": 5.2}, "plasmonic_quality_−ε1/ε2_at_633_nm": 0.68, "colour_CIELAB": {"L*": 86, "a*": 1, "b*": 6, "C*": 6}, "sunlight_absorbed_by_an_opaque_piece_percent": 29, "daylight_through_a_10_nm_film_percent": 22, "width_of_hyperbolic_range_eV": 0.0, "absorption_of_a_small_sphere_in_water_um2_per_um3": {"400 to 700 nm": 16, "700 to 1350 nm": 3.8}, "mean_interband_ε2_from_800_to_2500_nm": 38}, "structure": {"cell": {"a": 4.296, "c": 7.026}, "sites": [["Au", "1a", 0, 0, 0], ["Au", "4i", 0, 0.5, 0.2969], ["Sn", "1c", 0.5, 0.5, 0], ["Si", "1b", 0, 0, 0.5]], "relaxed_in": "r²SCAN", "starting_structure": "a calculated one from the Alexandria database"}, "ground_state": {"method": "r²SCAN", "program": "dft", "energy_above_hull_meV_per_atom": 71, "magnetic_order": "none"}, "notes_on_the_results": {"notes": ["The free electrons' plasma energy is 6.52 eV (7.0 across c and 5.5 along c). The plasmon is given for light polarised across c, where the crystal conducts best. With the transitions between bands, the lowest plasmon lies at 11.34 eV, where that polarisation's ε₁ rises through zero and ε₂, with the free electrons' part, is 2.0.", "For light polarised across c, the ε₂ of the transitions between bands is already over 1 at 0.3 eV, the lowest energy that is looked at, so no onset is given. A clear window, in which it stays under 1 just above the plasmon, is looked for only where the plasmon lies under 5 eV.", "At 633 nm, depending on the polarisation, it reflects 72% across c and 70% along c, a contrast of 2 points.", "The absorption of a small sphere of it in water has no strong, clear peak between 0.5 and 5 eV, but rises to 95 μm² per μm³ by 5 eV. The sphere's plasmon needs ε₁ near −3.5 and a small ε₂.", "From 6.02 eV to 6.38 eV, ε₁ is negative for one polarisation and positive for another, and that is the widest of several such stretches. But to count as hyperbolic it has to be larger in size than ε₂ in both, and no such range is 0.05 eV wide. Within that stretch it comes nearest at 6.20 eV, where ε is −0.28 + 5.2i across c and 0.22 + 4.8i along c."]}, "run_times": {"this_property": ["r²SCAN single point with independent-particle optics (7 atoms, 432 k-points, 97 bands, k·p interpolation between the k-points): 61 s on 4 vCPUs (AMD EPYC)."]}}